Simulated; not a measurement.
{"formula": "HfZrNbPd", "space_group": "P4mm", "property": "electric field gradients and quadrupole couplings", "method": {"name": "r²SCAN", "program": "our DFT code", "known_error": "In our tests on 74 crystals, 83 quadrupole couplings of various elements lay typically 10% from the measured ones, and within 25% four times in five, though small ones can be far off."}, "notes": ["The gradients are for atoms at rest. Vzz is the tensor's principal value of largest size. A coupling is the size of eQVzz/h, for the isotope's tabulated quadrupole moment Q (Stone, IAEA, INDC(NDS)-0833, 2021).", "Spin–orbit coupling is left out, which can move the gradients at and beside Hf. In our tests it moved some heavy elements' by next to nothing, and Bi's in Bi₂Se₃ by over half.", "The gradient at Pd is what is left of large parts that cancel. In our repeats of gradients over 0.3 × 10²¹ V/m² that passed our other checks, our DFT code's and VASP's sizes differed by over a quarter at 3 of 36 sites of Pd and 12 of 55 of Pt."], "caution": "Some of these results are doubtful; see the notes after them.", "values": {"sites": {"Hf": {"Vzz_1e21_V_per_m2": 8.37, "asymmetry": 0.0, "isotope": "177Hf", "quadrupole_coupling_size_MHz": 682, "highest_NQR_line_MHz": 146}, "Zr": {"Vzz_1e21_V_per_m2": 2.29, "asymmetry": 0.0, "isotope": "91Zr", "quadrupole_coupling_size_MHz": 9.76, "highest_NQR_line_MHz": 2.93}, "Nb": {"Vzz_1e21_V_per_m2": 9.94, "asymmetry": 0.0, "Vzz_axis": "along c", "isotope": "93Nb", "quadrupole_coupling_size_MHz": 76.9, "highest_NQR_line_MHz": 12.8}, "Pd": {"Vzz_1e21_V_per_m2": -10.1, "asymmetry": 0.0, "isotope": "105Pd", "quadrupole_coupling_size_MHz": 160, "highest_NQR_line_MHz": 48.1}}}, "structure": {"cell": {"a": 3.352, "c": 6.794}, "sites": [["Hf", "1a", 0, 0, 0], ["Zr", "1a", 0, 0, 0.4958], ["Nb", "1b", 0.5, 0.5, 0.7492], ["Pd", "1b", 0.5, 0.5, 0.2431]], "relaxed_in": "r²SCAN", "starting_structure": "a calculated one from the Alexandria database"}, "ground_state": {"method": "r²SCAN", "program": "our DFT code", "energy_above_hull_meV_per_atom": 44, "magnetic_order": "none"}, "notes_on_the_results": {"notes": ["By Löwdin's projections, Nb's d orbitals hold 4.49 electrons, and dxy + dx²−y² − (dxz + dyz)/2 − dz² is −0.03, with z along the axis of Vzz. These counts move charge from anions to cations, so they compare only between sites with like neighbours, and to about 0.03 electron. A positive imbalance makes Vzz more positive, but uneven p orbitals, which aren't counted, often outweigh it.", "At Hf, Zr and Pd, a coarser mesh of k-points may change the gradient by up to a quarter, or by 0.04 × 10²¹ V/m² where it is small."]}, "run_times": {"this_property": ["Our DFT code, r²SCAN single point with electric field gradients (4 atoms, 13,520 k-points): 26 s on 16 vCPUs (AMD EPYC).", "Our DFT code, r²SCAN single point with electric field gradients (4 atoms, 5,202 k-points): 54 s on 4 vCPUs (AMD EPYC).", "Our DFT code, r²SCAN single point (4 atoms, 2,744 k-points): 32 s on 4 vCPUs (AMD EPYC).", "Together these used 13 vCPU-minutes."]}}